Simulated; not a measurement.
{"formula": "AgZnIn", "space_group": "P4/nmm", "property": "relaxed structure and formation energy", "method": {"name": "r²SCAN", "program": "dft", "known_error": "On alloys and other crystals with few anions or none in our tests, it missed measured formation enthalpies by 0.05 eV per atom and volumes by 1.5% on average. Its competing phases and elements may have used any of our builds. Put on one zero, their energies agreed within 0.13 meV per atom in nine of ten, but about one magnetic run in fifty ended in another state."}, "notes": ["A learned potential took the relaxation's first steps, and DFT finished it. No distortion of lower symmetry was looked for, except any that an order of spins or orbitals brings, so the crystal may be unstable against one.", "The hull is built from a list of measured and predicted phases of these elements, in the same method. Most of those were relaxed by a learned potential and then loosely by DFT, which in a few left the potential's cell as it was.", "In our tests the cohesive energies of 22 transition metals missed by 0.4 eV per atom on average, and a compound carries its elements' errors in proportion.", "The states at the Fermi level are averaged over about 0.1 eV.", "The formation energy is relative to fcc Ag, hcp Zn and tetragonal In.", "Our list of phases has no other structure of this formula, so none was compared."], "caution": "Some of these results are doubtful; see the notes after them.", "structure": {"origin_choice": 2, "cell": {"a": 3.76, "c": 8.132}, "sites": [["Ag", "2c", 0.25, 0.25, 0.2405], ["Zn", "2a", 0.75, 0.25, 0], ["In", "2c", 0.25, 0.25, 0.6198]], "relaxed_in": "r²SCAN", "before_relaxation": {"source": "a calculated one from the Alexandria database", "space_group": "P4/nmm", "origin_choice": 2, "cell": {"a": 3.934, "c": 7.747}, "sites": [["Ag", "2c", 0.25, 0.25, 0.2456], ["Zn", "2a", 0.75, 0.25, 0], ["In", "2c", 0.25, 0.25, 0.6305]]}}, "values": {"formation_energy_eV_per_atom": 0.004, "energy_above_hull_meV_per_atom": 60, "cohesive_energy_eV_per_atom": 2.24, "band_gap_eV": 0.0, "states_at_fermi_level_per_eV_per_atom": 0.23, "unenhanced_sommerfeld_coefficient_mJ_per_K2_per_mol_of_atoms": 0.55, "density_g_per_cm3": 8.32, "volume_Å3_per_atom": 19.16, "magnetic_order": "none", "dimensions_of_bonding": 3, "is_polar": false, "nearest_neighbours_Å": {"Zn–Zn": 2.66, "Ag–Zn": 2.71, "Ag–In": 2.89}, "neighbours": {"Ag": "4 Zn at 2.71 Å and 5 In (4 at 2.89 and 1 at 3.08 Å)", "Zn": "4 Zn at 2.66 Å and 4 Ag at 2.71 Å", "In": "5 Ag (4 at 2.89 and 1 at 3.08 Å) and 4 In at 3.30 Å"}, "shortest_distances_of_other_pairs_Å": {"Zn–In": 3.62, "Ag–Ag": 3.76}, "lowest_mixture_of_other_formulas": [{"formula": "AgIn2", "space_group": "Fm-3m", "share_of_atoms": 0.5, "formation_energy_eV_per_atom": -0.066, "structure_is_by_analogy": true}, {"formula": "AgZn2", "space_group": "Fd-3m", "share_of_atoms": 0.5, "formation_energy_eV_per_atom": -0.048, "structure_is_by_analogy": true}], "energy_above_that_mixture_meV_per_atom": 60}, "notes_on_the_results": {"notes": ["In a separate calculation of its elastic constants at 0 K, a strain lowered the structure's energy, so it came out mechanically unstable. These values are for it undistorted.", "The AgIn₂ in the mixture lies 19 meV per atom below a measured form, which is in space group I4/mcm (COD 1509415).", "No lower state came from starting with parallel spins."]}, "run_times": {"relaxation_and_ground_state": ["The learned potential PET-MAD, first guess at the structure, which DFT may not use (6 atoms): 10 s on 4 vCPUs (Intel Xeon).", "r²SCAN single point, 5 runs (6 atoms): from 6 s (72 k-points, spin-polarised) to 10 s (810 k-points) on 4 vCPUs (AMD EPYC), summing to 39 s.", "r²SCAN relaxation (6 atoms, 384 k-points, 4 steps): 11 s on 4 vCPUs (AMD EPYC).", "r²SCAN relaxation (6 atoms, 810 k-points, 13 steps): 18 s on 16 vCPUs (AMD EPYC).", "r²SCAN single point with band energies (6 atoms, 384 k-points, bands at 198 k-points): 12 s on 4 vCPUs (AMD EPYC).", "Together these used 9.6 vCPU-minutes."]}}